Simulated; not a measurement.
{"formula": "NpTaO4", "space_group": "P2/c", "property": "magnetic ground state among collinear orders", "method": {"name": "r²SCAN", "program": "dft", "known_error": "On compounds of Ce, Yb and the actinides in our tests, it told rightly whether a magnet has a net moment or is an antiferromagnet in 29 of 41, and gave moments to 30 of 43 that have no magnetic order."}, "notes": ["The moments are spins alone, and a site's is that within a sphere whose radius is about 0.4 of its atom's shortest bond.", "The values with spin–orbit coupling rest on a further run, with no atom moved and the spins started along c. All the others leave it out. A small change in an actinide's spin doesn't show that the coupling matters little.", "A partly filled 5f shell has several states in r²SCAN, and a calculation can end in one that is up to 0.1 eV per atom above the lowest, with another gap and another ranking of the magnetic orders.", "The moments on neptunium are the spins alone, without the orbital moment, which opposes the spin and is usually as large or larger. The real moments on neptunium, and their order, may be quite different, or they may vanish.", "r²SCAN puts the filled 5f levels of neptunium too high and the empty ones too low, so the real gap may be much wider than r²SCAN's, as it was by 1.5 to 2 eV in our tests of three dioxides.", "With spin–orbit coupling a gap in r²SCAN is usually too narrow, so it needn't be nearer the real one than the gap without."], "caution": "Some of these results are doubtful; see the notes after them.", "values": {"magnetic_order": "antiferromagnetic", "kind_of_order_is_decided_in_this_method": true, "net_moment_μB_per_formula_unit": 0.0, "site_moments_μB": {"Np": [3.38, -3.38]}, "with_spin_orbit": {"sizes_of_spin_moments_μB": {"Np": 3.24}}, "without_it_on_the_same_k_points": {"sizes_of_spin_moments_μB": {"Np": 3.38}}, "list_of_orders": [{"order": "the ground state's order (spins opposed in none of the Np–Np pairs at 3.74 Å, all at 4.09 Å, none at 5.26 Å and all at 5.62 Å)", "energy_meV_per_magnetic_atom": -5.7}, {"order": "spins opposed in none of the Np–Np pairs at 3.74 Å, all at 4.09 Å, all at 5.26 Å and all at 5.62 Å", "energy_meV_per_magnetic_atom": -4.2}, {"order": "spins opposed in all of the Np–Np pairs at 3.74 Å, all at 4.09 Å, none at 5.26 Å and none at 5.62 Å", "energy_meV_per_magnetic_atom": -3.0}, {"order": "spins opposed in half of the Np–Np pairs at 3.74 Å, half at 4.09 Å, none at 5.26 Å and all at 5.62 Å", "energy_meV_per_magnetic_atom": -2.2}, {"order": "parallel spins", "energy_meV_per_magnetic_atom": 0}]}, "structure": {"cell": {"a": 5.261, "b": 5.62, "c": 5.451, "beta": 97.32}, "sites": [["Np", "2e", 0, 0.2283, 0.25], ["Ta", "2f", 0.5, 0.6806, 0.25], ["O", "4g", 0.2559, 0.095, 0.6146], ["O", "4g", 0.2778, 0.4352, 0.9971]], "relaxed_in": "r²SCAN", "starting_structure": "a calculated one from the Open Quantum Materials Database"}, "ground_state": {"method": "r²SCAN", "program": "dft", "energy_above_hull_meV_per_atom": 0}, "notes_on_the_results": {"notes": ["By their coarse meshes of k-points, the list's energies can be several meV off.", "Spins are parallel out to 3.74 Å, and opposed in all of the Np–Np pairs at 4.09 Å and in none at 5.26 Å. The spins form (010) layers 2.6 to 3.1 Å apart, two up and two down.", "This is the lowest state found from 12 collinear starts. The list's distances and energies, per Np, are from rougher runs with fewer k-points, on the structure relaxed from parallel spins. With the full k-points, and relaxed only where that promised a gain, this state lies 5.1 meV per Np below parallel spins. Relaxing this order promised next to no gain, so its structure is the one to which the parallel start relaxed. The list leaves out further states, from −2.2 up."]}}